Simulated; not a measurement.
{"formula": "NaSr2NpO6", "space_group": "P2_1/c", "property": "Bader charges", "method": {"name": "r²SCAN, with Bader's analysis of the density", "program": "our DFT code", "known_error": "In our tests on over 100 crystals, our DFT code's and VASP's mean charges of an element differed by 0.01 e in the median, and by about 0.3 e at most, in perchlorates, where our DFT code's match a calculation with all the electrons."}, "notes": ["A Bader charge is not an oxidation state: in a salt it's usually smaller, and in an alloy it also counts how the atoms share the space.", "Our own script averages the atoms' charges, and gives any maximum of the density on a bond between two like atoms of a non-metal or metalloid to those atoms.", "The values leave out spin–orbit coupling.", "The remaining notes are on the crystal's structure and ground state.", "Where empty 5f levels set the gap, that in r²SCAN can be far narrower than a hybrid functional's, and we haven't tested it against measurement.", "With spin–orbit coupling a gap in r²SCAN is usually too narrow, so it needn't be nearer the real one than the gap without."], "structure": {"cell": {"a": 5.881, "b": 6.076, "c": 10.112, "beta": 124.62}, "sites": [["Na", "2a", 0, 0, 0], ["Sr", "4e", 0.2301, 0.0536, 0.7455], ["Np", "2d", 0.5, 0, 0.5], ["O", "4e", 0.1769, 0.1815, 0.4544], ["O", "4e", 0.2596, 0.7289, 0.4368], ["O", "4e", 0.3766, 0.0447, 0.2719]], "relaxed_in": "r²SCAN", "starting_structure": "a calculated one from the Alexandria database"}, "values": {"mean_charges_e": {"Na": 0.88, "Sr": 1.64, "Np": 2.86, "O": -1.17}, "mean_basin_volumes_Å3": {"Na": 8.0, "Sr": 17.1, "Np": 12.9, "O": 15.6}}, "ground_state": {"method": "r²SCAN", "program": "our DFT code", "energy_above_hull_meV_per_atom": 0, "magnetic_order": "none"}, "run_times": {"this_property": ["Our DFT code, r²SCAN single point with Bader charges (20 atoms, 140 k-points): 23 s on 16 vCPUs (Intel Xeon)."]}}